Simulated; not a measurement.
{"formula": "Cs2KPdF6", "space_group": "I4/mmm", "property": "effective masses", "method": {"name": "r²SCAN without spin–orbit coupling or phonons, as the bare bands' conductivity masses, averaged over each edge's carriers at 300 K", "program": "The DFT code and BoltzTraP2 26.3.1"}, "notes": ["A carrier's mass is the harmonic mean over directions.", "The distance to the next band is the least at one k-point, among the states within 0.1 eV of the edge.", "The masses are averaged over magnetic domains.", "The moments are held in their order, which a real crystal may have lost at 300 K. Another order, even of nearly the same energy, can halve or double a heavy mass.", "Values are capped at 50 mₑ. A heavier mass is only rough, and the interpolation's noise can make it far too light.", "The remaining notes are on the crystal's structure and ground state.", "r²SCAN can choose the wrong magnetic order, or give one to a crystal that really has none."], "caution": "Some of these results are doubtful; see the notes after them.", "values": {"electron_mass_mₑ": 36, "electron_masses_by_direction_mₑ": {"in the ab plane": 24, "along c": "over 50"}, "electron_density_of_states_mass_mₑ": 16, "effective_density_of_conduction_states_at_300_K_per_cm3": 1.6e+21, "distance_to_the_next_conduction_band_of_its_spin_eV": 0.48, "hole_mass_mₑ": "over 50", "hole_masses_by_direction_mₑ": {"in the ab plane": "over 50", "along c": "over 50"}, "hole_density_of_states_mass_mₑ": 23, "effective_density_of_valence_states_at_300_K_per_cm3": 2.8e+21, "distance_to_the_next_valence_band_of_its_spin_eV": 1.12}, "structure": {"cell": {"a": 6.364, "c": 9.437}, "sites": [["Cs", "4d", 0, 0.5, 0.25], ["K", "2a", 0, 0, 0], ["Pd", "2b", 0, 0, 0.5], ["F", "4e", 0, 0, 0.2684], ["F", "8h", 0.2816, 0.2816, 0]], "relaxed_in": "r²SCAN", "starting_structure": "a calculated one from the Materials Project"}, "ground_state": {"method": "r²SCAN", "program": "dft", "energy_above_hull_meV_per_atom": 0, "magnetic_order": "antiferromagnetic"}, "notes_on_the_results": {"notes": ["Electrons: 24.0 mₑ in the ab plane and 4800 along c, with a harmonic mean of 35.9. Their density-of-states mass, with all bands and valleys, is 15.9 mₑ. At the edge's own wavevector, the next band of its spin lies 0.56 eV higher. Among the states within 0.1 eV of the edge, that vertical distance falls to about 0.48 eV.", "Holes: 120 mₑ in the ab plane and 63 along c, with a harmonic mean of 93. Their density-of-states mass, with all bands and valleys, is 23.4 mₑ. At the edge's own wavevector, the next band of its spin lies 1.19 eV lower. Among the states within 0.1 eV of the edge, that vertical distance falls to about 1.12 eV.", "The gap of these bands, 1.15 eV, is well under HSE06's, 2.92, so their edges may be other states than the real ones, or have other shapes.", "The magnetic cell is twice as large as the crystal's primitive cell. That folds the bands, so the next band can be the same one, brought from another wavevector.", "The remaining notes are on the crystal's structure and ground state.", "Learned potentials relaxed some other structures of this formula and put them higher, and DFT didn't calculate them, so one may still be lower.", "Without a U, the gap in r²SCAN of a compound with moments on an open d shell can be several times too narrow."], "on_the_method": {"known_error": "We have no test on magnets or on bands as narrow as its electrons' and holes', whose masses depend strongly on the functional, and whose real carriers often hop as small polarons."}}, "run_times": {"this_property": ["r²SCAN single point with band energies, 5 runs (20 atoms, 108 k-points, spin-polarised): from 12 s (bands at 1 k-point) to 82 s (bands at 320 k-points) on 16 vCPUs (AMD EPYC), summing to 3.7 min.", "BoltzTraP2, band interpolation and Boltzmann transport (20 atoms, 4 bands, 57 irreducible k-points): 3 s on 4 vCPUs (AMD EPYC).", "Together these used 60 vCPU-minutes."]}}